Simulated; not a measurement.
{"formula": "ZnSc2O4", "space_group": "Fd-3m", "property": "point defect", "of": {"defect": "Al on Zn's site"}, "method": {"name": "r²SCAN supercell at one k-point, searched from several starting structures in PBEsol, corrected for its size, and set against HSE06's band edges", "program": "VASP 6.6.1, with our DFT code for the band edges and the permittivity, and pydefect 0.10.1 for the correction", "known_error": "Twenty donors' levels were 0.15 eV from measured ones on average, but the seven deeper than 0.1 eV were 0.4 off and the worst 1.4; formation energies were 0.5 eV off for Schottky and Frenkel pairs, nearly all in halides, and a like calculation of neutral oxygen vacancies was 0.8 eV off."}, "notes": ["Charges from +1 to −1 were calculated, in a supercell of 84 atoms whose images lie 10.7 Å apart. There, at one mean-value k-point, away from Γ, VASP relaxed nine defect structures with PBEsol, and then, with r²SCAN, the best at each charge that the defect held. A relaxation stops, often at its first step in the second functional, once it is predicted to gain under 4 meV more in the first or 8 meV in the second, and that gain is counted. One that runs out of steps may have up to 50 meV left. The size correction (after Kumagai and Oba) uses a static permittivity of 15.5.", "The remaining notes are on the crystal's structure and ground state.", "The gap in r²SCAN is typically 20 to 30% too narrow, by our tests."], "caution": "Some of these results are doubtful; see the notes after them.", "values": {"host_band_gap_eV": 4.88, "stable_charges": [1, 0], "transition_levels": [{"charges": "+1/0", "above_valence_band_eV": 4.85, "below_conduction_band_eV": 0.03, "kind": "shallow donor"}], "formation_energy_with_fermi_level_at_valence_band_top_eV": {"+1": -2.62, "0": 2.24}, "formation_energy_with_fermi_level_in_mid_gap_eV": -0.18, "growth_for_these_energies": {"favours_the_defect": "most", "chemical_potentials_from_elements_at_0_K_eV": {"Al": -3.59, "Zn": 0.0}, "in_equilibrium_with": ["the phases into which the crystal would decompose, in its place", "elemental Zn", "solid ZnO from the Materials Project", "solid ZnAl₂O₄ from the Materials Project"]}}, "structure": {"origin_choice": 2, "cell": {"a": 8.727}, "sites": [["Zn", "8a", 0.125, 0.125, 0.125], ["Sc", "16d", 0.5, 0.5, 0.5], ["O", "32e", 0.2587, 0.2587, 0.2587]], "relaxed_in": "r²SCAN", "starting_structure": "a calculated one from the Open Quantum Materials Database"}, "ground_state": {"method": "r²SCAN", "program": "our DFT code", "energy_above_hull_meV_per_atom": 41, "magnetic_order": "none"}, "notes_on_the_results": {"notes": ["Aligned by the mean electrostatic potential, HSE06's valence-band top lies 0.75 eV below r²SCAN's, and its conduction-band bottom 0.47 eV above r²SCAN's, whose gap is 3.66 eV with the supercell's settings. Unless it is said below, a deep level stays put while those edges move, so its depth changes by that edge's shift.", "The level (+1/0) is shallow: no deeper state of its electron was found by a search that began in PBEsol, and a hydrogen-like model with a calculated band mass of 0.47 free-electron masses binds it by roughly 0.027 eV.", "At a charge of +1, it has 4 O at 1.85 Å, where Zn had 4 O at 2.02 Å.", "These energies put the crystal 41 meV per atom above its competing phases of other formulas, so it is taken as level with them, which narrows the chemical potentials' range or fixes them.", "At a charge of −1 the extra electrons spread widely from each of the search's usual starting structures that settled in PBEsol, whose conduction band lies too low. So three distorted starting structures were relaxed again at a k-point where that band lies 0.48 eV higher. None gave a settled structure with those electrons localised in the gap. A DX centre isn't ruled out.", "O₂ is taken as no richer than at 1000 K and 1 bar, and all else is at 0 K. With the Fermi level less than 2.62 eV above the valence-band top its energy is below zero, so it would form until it had pushed the Fermi level back.", "Only the nearest neighbours are listed, so longer bonds may be left out. HSE06 often makes so wide a gap too narrow, by a few tenths of an eV or, in the widest, by over 2 eV, so levels may lie further from one edge or both than is given, and one just inside the true gap may be missed. The edges' error also passes into the formation energies of charged states, and of those with a shallow or localised carrier."]}, "run_times": {"this_property": ["Our DFT code, r²SCAN single point (14 atoms, 4×4×4 k-mesh): 3 s on 4 vCPUs (AMD EPYC 9R45).", "Our DFT code, HSE06 single point (14 atoms, 3×3×3 k-mesh): 9 s on 16 vCPUs (AMD EPYC).", "Our DFT code, r²SCAN single point with band energies (14 atoms, 5×5×5 k-mesh, bands at 4 k-points): 6 s on 4 vCPUs (Intel Xeon Platinum 8375C).", "Our DFT code, r²SCAN DFPT Γ-point phonons, permittivity and Born charges with their ground state (14 atoms, 4×4×4 k-mesh, further k-points of its own for the field's response): 87 s on 4 vCPUs (Intel Xeon Platinum 8375C).", "pydefect, finite-size charge corrections, 8 runs: 2 to 3 s each on 4 vCPUs (AMD EPYC), summing to 20 s.", "Its runs, timed or not, include those on the perfect crystal, and any on an element, but not those behind its hull of competing phases."]}}